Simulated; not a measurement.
{"formula": "Ni2CuAuZn4", "space_group": "R-3m", "property": "electric field gradients and quadrupole couplings", "method": {"name": "r²SCAN", "program": "our DFT code", "known_error": "These runs use's own PAW data, which differ from the ground state's."}, "notes": ["The gradients are for atoms at rest. Vzz is the tensor's principal value of largest size. A coupling is the size of eQVzz/h, for the isotope's tabulated quadrupole moment Q (Stone, IAEA, INDC(NDS)-0833, 2021). A site's number counts its element's sites in the structure's order.", "Spin–orbit coupling is left out, which can move the gradients at and beside Au. In our tests it moved some heavy elements' by next to nothing, and Bi's in Bi₂Se₃ by over half."], "caution": "Some of these results are doubtful; see the notes after them.", "values": {"sites": {"Ni": {"Vzz_1e21_V_per_m2": -0.18, "asymmetry": 0.0, "isotope": "61Ni", "quadrupole_coupling_size_MHz": 0.695, "highest_NQR_line_MHz": 0.347}, "Cu": {"Vzz_1e21_V_per_m2": 0.03}, "Au": {"Vzz_1e21_V_per_m2": -0.56, "asymmetry": 0.0, "Vzz_axis": "along c (towards a neighbouring Zn)", "isotope": "197Au", "quadrupole_coupling_size_MHz": 7.43, "highest_NQR_line_MHz": 3.71}, "Zn1": {"Vzz_1e21_V_per_m2": 1.08, "asymmetry": 0.0, "isotope": "67Zn", "quadrupole_coupling_size_MHz": 3.18, "highest_NQR_line_MHz": 0.954}, "Zn2": {"Vzz_1e21_V_per_m2": -0.91, "asymmetry": 0.0, "isotope": "67Zn", "quadrupole_coupling_size_MHz": 2.69, "highest_NQR_line_MHz": 0.808}}}, "structure": {"cell": {"a": 4.158, "c": 20.537}, "sites": [["Ni", "6c", 0, 0, 0.2493], ["Cu", "3a", 0, 0, 0], ["Au", "3b", 0, 0, 0.5], ["Zn", "6c", 0, 0, 0.1191], ["Zn", "6c", 0, 0, 0.3704]], "relaxed_in": "r²SCAN", "starting_structure": "a calculated one from the Alexandria database"}, "ground_state": {"method": "r²SCAN", "program": "our DFT code", "energy_above_hull_meV_per_atom": 44, "magnetic_order": "none"}, "notes_on_the_results": {"notes": ["By Löwdin's projections in our DFT code, Au's d orbitals hold 9.75 electrons, and dxy + dx²−y² − (dxz + dyz)/2 − dz² is 0.00, with z along the axis of Vzz. These counts move charge from anions to cations, so they compare only between sites with like neighbours, and to about 0.03 electron. A positive imbalance makes Vzz more positive, but uneven p orbitals, which aren't counted, often outweigh it.", "The gradient at Au is less sure than the known error says. Those of linear gold(I) were 11 to 38% too small, and those of square-planar gold(III) up to 1.9 mm/s off, most of all where the measured one is near zero.", "The gradient at Ni is less sure than the known error says. In our repeats of gradients over 0.3 × 10²¹ V/m² that passed our other checks, our DFT code's and VASP's sizes differed by over a quarter at 17 of 48 sites of Ni, against 4% of the sites of most other elements.", "At Ni, Cu, Zn1 and Zn2, a coarser mesh of k-points may change the gradient by up to a quarter, or by 0.04 × 10²¹ V/m² where it is small.", "At Cu the asymmetry comes out as 0.00, and 63Cu's coupling and highest NQR line as 0.16 and 0.08 MHz. Only Vzz is given as a value, and it shows only that the gradient is near zero, since in a metal so small a one may be mostly the k-mesh's noise."]}, "run_times": {"this_property": ["Our DFT code, r²SCAN single point with electric field gradients (8 atoms, 4,000 k-points): 50 s on 4 vCPUs (Intel Xeon).", "Our DFT code, r²SCAN single point with electric field gradients on a coarser k-mesh as a check (8 atoms, 2,048 k-points): 21 s on 4 vCPUs (Intel Xeon).", "Our DFT code, r²SCAN single point (8 atoms, 864 k-points): 30 s on 4 vCPUs (AMD EPYC).", "Together these used 6.7 vCPU-minutes."]}}